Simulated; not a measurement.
{"formula": "Ca3ScNi8", "space_group": "R3m", "property": "magnetocrystalline anisotropy and orbital moments", "method": {"name": "r²SCAN with spin–orbit coupling, in the projected form, by second variation, summed by tetrahedra, without the spins' canting", "program": "dft", "known_error": "On 20 ferromagnetic metals in our tests, given their measured structures and orders, it had the measured easy direction for 16 and the anisotropy constant within a factor of two for 10, but another order can reverse its sign. r²SCAN has no unique form for spins that can tilt. On 60 random magnets with small cells, in the DFT code but with smearing, older PAW data and coarser k-meshes, the spin–orbit part in its multicollinear form, which we trust less, differed from the projected form's by a median of 21%, and had the other sign for 6."}, "notes": ["The anisotropy is for 0 K, and includes the dipolar energy. We haven't tested the orbital moments against measurements.", "An element's sites are numbered as they come in the structure."], "caution": "Some of these results are doubtful; see the notes after them.", "values": {"anisotropy_constant_MJ_per_m3": -0.0027, "anisotropy_energy_meV_per_magnetic_atom": -0.0004, "easy_plane_at_right_angles_to": "c", "direction_is_clear_of_the_k_point_error": false, "spin_magnetisation_T": 0.09, "orbital_moments_μB": {"spins along c": {"Ni1": 0.018, "Ni2": 0.013, "Ni3": 0.017, "Ni4": 0.02}, "spins along a": {"Ni1": 0.022, "Ni2": 0.017, "Ni3": 0.016, "Ni4": 0.018}}}, "structure": {"cell": {"a": 4.985, "c": 24.406}, "sites": [["Ca", "3a", 0, 0, 0], ["Ca", "3a", 0, 0, 0.1249], ["Ca", "3a", 0, 0, 0.4989], ["Sc", "3a", 0, 0, 0.6241], ["Ni", "3a", 0, 0, 0.3114], ["Ni", "3a", 0, 0, 0.8119], ["Ni", "9b", 0.1649, 0.8351, 0.8979], ["Ni", "9b", 0.1693, 0.8307, 0.3924]], "relaxed_in": "r²SCAN", "starting_structure": "a calculated one from the Alexandria database"}, "ground_state": {"method": "r²SCAN", "program": "dft", "energy_above_hull_meV_per_atom": 25, "magnetic_order": "ferromagnetic", "kind_of_order_is_decided_in_this_method": false}, "notes_on_the_results": {"notes": ["Spin–orbit coupling is added to the collinear state by second variation. In r²SCAN the spin moments within atomic spheres are Sc −0.07, Ni1 0.26, Ni2 0.19, Ni3 0.20, Ni4 0.24 μB.", "The spins come out lying in the plane at right angles to c. Along c they cost 0.0004 meV per magnetic atom more, so K = −0.0027 MJ/m³, to within about 0.0141 from the k-points and how they are summed. K is too near its error, so which direction is easier isn't settled.", "In meV per magnetic atom, the energy along a less that along c is made of −0.0005 from spin–orbit coupling in second variation with smearing, +0.0002 from removing the smearing and +0.0000 from the dipolar fields between the atoms (without a sample's shape). Half the change in each element's spin–orbit energy is Ca +0.0001, Sc +0.0000, Ni −0.0005. That splits what two elements cause together equally between them, and would add up to the first part if second order were exact.", "Orbital moments are means over a site's atoms, projected on orthogonalised (Löwdin) atomic orbitals, in second variation, and positive where parallel to the atom's spin.", "The anisotropy field 2|K|/M would be 0.075 T, but no field, magnetic hardness or energy product is given as a value, since K's sign isn't settled.", "The dipolar part is summed over the spin density of the run without spin–orbit coupling. It leaves out each atom's field on itself, taking an atom to be all the points that lie nearest to it.", "In its projected form, r²SCAN sees the spin density only along the direction that is being tested, so a tilt of the spins away from that direction has no exchange field. Symmetry lets the spins cant when they lie along some of these directions. The projected form leaves out the energy of that canting, which can exceed the whole anisotropy, and reverse its sign.", "The finest k-mesh has 2,048 points. The directions' energies are summed on it by tetrahedra, which have no smearing but converge more slowly with the k-mesh. The density, the spin and orbital moments and the elements' shares have a Gaussian smearing of 0.1 eV. The PAW data and the cutoff, of 528 eV, are the defaults of the DFT code.", "The remaining notes are on the crystal's structure and ground state.", "The magnetic order is undecided, since the lowest states are too close to rank with confidence. DFT often gives a metal weak moments that the real one lacks, so this one's may not be real."]}, "run_times": {"this_property": ["r²SCAN single point (12 atoms, 256 k-points, spin-polarised): 2.2 min on 4 vCPUs (Intel Xeon).", "NumPy and SciPy, dipolar sum over the spin density: 15 s on 4 vCPUs (Intel Xeon).", "r²SCAN single point with force-theorem magnetic anisotropy, continued from the converged state (12 atoms, 256 k-points, 2,048-point k-mesh for the non-self-consistent bands, spin-polarised): 24 min on 4 vCPUs (Intel Xeon).", "Together these used 1.7 vCPU-hours."]}}